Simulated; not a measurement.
{"formula": "PrZn3As3", "space_group": "P6_3/mmc", "property": "band gap", "method": {"name": "HSE06, without phonons or spin–orbit coupling", "program": "our DFT code", "known_error": "In our tests on six semiconductors with 4f electrons in the core, HSE06's gap was narrower than the measured one, mostly an edge of absorption, by 0.35 eV on average and by up to 0.6."}, "notes": ["Real 4f levels can lie within the gap, and absorb light below it.", "The remaining notes are on the crystal's structure and ground state.", "Pr is calculated as trivalent, with its 4f electrons held in the core, so their moment and levels are left out. Its PAW file is pslibrary's, regenerated with an added f projector that was set by agreement with VASP."], "structure": {"cell": {"a": 4.167, "c": 20.694}, "sites": [["Pr", "2a", 0, 0, 0], ["Zn", "2c", "1/3", "2/3", 0.25], ["Zn", "4f", "1/3", "2/3", 0.6298], ["As", "2d", "1/3", "2/3", 0.75], ["As", "4f", "1/3", "2/3", 0.0886]], "relaxed_in": "r²SCAN", "starting_structure": "a guess, made by putting other elements into another crystal's structure, and relaxing or resizing it with learned potentials"}, "values": {"band_gap_eV": 0.38, "gap_type": "indirect", "valence_top_at": "Γ", "conduction_bottom_at": "M", "least_direct_gap_eV": 1.17, "least_direct_gap_at": "Γ"}, "ground_state": {"method": "r²SCAN", "program": "our DFT code", "energy_above_hull_meV_per_atom": 0, "band_gap_eV": 0.12, "magnetic_order_without_4f_moments": "none"}, "run_times": {"this_property": ["Our DFT code, HSE06 single point with band energies (14 atoms, 98 k-points, bands at 2 k-points): 3.0 min on 16 vCPUs (Intel Xeon)."]}}